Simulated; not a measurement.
{"formula": "BaAg6Ge2", "space_group": "P4/mmm", "property": "plasma frequency and Fermi velocity", "method": {"name": "r²SCAN", "program": "The DFT code and BoltzTraP2 26.3.1", "known_error": "In our tests on 28 metals, its plasma frequencies missed the measured ones by 13% in the median and were mostly too high, most of all in the magnets Fe and FeSn, at 1.7 and 2.6 times the measured."}, "notes": ["BoltzTraP2 interpolated the bands from 288 irreducible k-points. The sums over the Fermi surface are at 300 K, without spin–orbit coupling. The plasma frequency is Drude's, unscreened. All electrons are taken to have one mean free path λ, which isn't calculated. Correlations that make electrons heavier are left out."], "structure": {"cell": {"a": 4.594, "c": 8.768}, "sites": [["Ba", "1a", 0, 0, 0], ["Ag", "1b", 0, 0, 0.5], ["Ag", "1d", 0.5, 0.5, 0.5], ["Ag", "4i", 0, 0.5, 0.3069], ["Ge", "2h", 0.5, 0.5, 0.1472]], "relaxed_in": "r²SCAN", "starting_structure": "a calculated one from the Alexandria database"}, "values": {"plasma_frequency_eV": 5.07, "rms_fermi_velocity_1e5_m_per_s": 8.44, "resistivity_times_mean_free_path_1e-16_ohm_m2": 16.8, "lowest_plasma_frequency_eV": 4.92, "highest_plasma_frequency_eV": 5.36, "resistivity_times_mean_free_path_along_best_axis_1e-16_ohm_m2": 16.3, "resistivity_times_mean_free_path_along_worst_axis_1e-16_ohm_m2": 17.1}, "ground_state": {"method": "r²SCAN", "program": "dft", "energy_above_hull_meV_per_atom": 41, "magnetic_order": "none"}, "notes_on_the_results": {"notes": ["The plasma frequency is 4.92 eV in the ab plane and 5.36 along c, with a root mean square of 5.07. On their own k-mesh, these sums have 0.28 states per eV and atom at the Fermi level.", "The resistivity times λ is 17.1 × 10⁻¹⁶ Ω m² in the ab plane and 16.3 along c, with a harmonic mean of 16.8."]}, "run_times": {"this_property": ["r²SCAN single point with band energies (9 atoms, 216 k-points, bands at 50 k-points): 16 s on 4 vCPUs (AMD EPYC).", "r²SCAN single point with band energies, 4 runs (9 atoms, 216 k-points): from 9 s (bands at 126 k-points) to 20 s (bands at 320 k-points) on 16 vCPUs (AMD EPYC), summing to 59 s.", "BoltzTraP2, band interpolation and Boltzmann transport, 3 runs (9 atoms, 5 bands): from 9 s (50 irreducible k-points) to 9 s (288 irreducible k-points) on 4 vCPUs (AMD EPYC), summing to 27 s.", "Together these used 19 vCPU-minutes."]}}